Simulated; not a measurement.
{"formula": "Rh4PdPt5", "space_group": "P4/mmm", "property": "optical response and colour of a metal", "method": {"name": "r²SCAN", "program": "dft", "known_error": "In our tests on 21 metals, its reflectance near 633 nm missed the measured one by 4 percentage points in the median, but by 19 to 28 in copper, TiN and AuAl₂, and in an earlier test by 38 in VN."}, "notes": ["The spectrum is that of independent particles, without local fields or spin–orbit coupling. The free electrons' damping isn't calculated, but taken as 0.1 eV. The transitions between bands are smeared by 0.1 eV, and their lifetimes, which would smooth peaks and dips, are left out.", "A reflectance is a flat surface's at normal incidence, and the colour is that of its mirror reflection in daylight. They and ε are means over polarisations. The film is free-standing and has that mean ε, and the sunlight is AM1.5G. The sphere is far smaller than the wavelength, and a value for a range is a mean over photon energy.", "These are the figures of the magnetic order that is given, and can change much with that order. The plasma energy and colour can be far off if the moments are false.", "The lowest plasmon is taken as the first energy at which ε₁ rises through zero with an ε₂ under 2, or under 5 if that zero is sharp.", "The remaining notes are on the crystal's structure and ground state.", "The magnetic orders were compared without spin–orbit coupling, which is strong on Rh, and can change which is lowest.", "r²SCAN can give a metal moments that are too large, or that the real one lacks, and can choose the wrong order."], "caution": "The crystal's structure or ground state is in some doubt; see the notes after the results.", "structure": {"cell": {"a": 2.742, "c": 19.541}, "sites": [["Rh", "2g", 0, 0, 0.2018], ["Rh", "2g", 0, 0, 0.3999], ["Pd", "1a", 0, 0, 0], ["Pt", "1d", 0.5, 0.5, 0.5], ["Pt", "2h", 0.5, 0.5, 0.1036], ["Pt", "2h", 0.5, 0.5, 0.3009]], "relaxed_in": "r²SCAN", "starting_structure": "a calculated one from the Alexandria database"}, "values": {"unscreened_plasma_energy_of_free_electrons_eV": 6.33, "least_unscreened_plasma_energy_over_polarisations_eV": 5.34, "polarisation_of_plasmon_and_onset": "across c", "lowest_plasmon_eV": null, "interband_onset_eV": null, "reflectance_percent": {"450 nm": 74, "550 nm": 77, "633 nm": 79, "650 nm": 79}, "permittivity_at_633_nm": {"ε1": -27, "ε2": 25}, "interband_ε2": {"0.5 eV": 250, "0.75 eV": 102, "1 eV": 58, "1.25 eV": 42, "1.5 eV": 34, "2 eV": 24, "3 eV": 13, "5 eV": 4.3}, "plasmonic_quality_−ε1/ε2_at_633_nm": 1.1, "colour_CIELAB": {"L*": 90, "a*": 0, "b*": 3, "C*": 3}, "sunlight_absorbed_by_an_opaque_piece_percent": 18, "daylight_through_a_10_nm_film_percent": 15, "width_of_hyperbolic_range_eV": 0.0, "absorption_of_a_small_sphere_in_water_um2_per_um3": {"400 to 700 nm": 8.9, "700 to 1350 nm": 1.7}, "mean_interband_ε2_from_800_to_2500_nm": 80}, "ground_state": {"method": "r²SCAN", "program": "dft", "energy_above_hull_meV_per_atom": 3, "magnetic_order": "ferrimagnetic", "kind_of_order_is_decided_in_this_method": false}, "notes_on_the_results": {"notes": ["The free electrons' plasma energy is 6.33 eV (6.8 across c and 5.3 along c). The plasmon is given for light polarised across c, where the crystal conducts best. That polarisation's ε₁ first rises through zero at 8.14 eV, but with an ε₂ of 2.6 that is too damped to count as a plasmon. With such a loss a zero counts only if its width is under a fifth of its energy, and this one's width is 4.99 eV. That polarisation has no plasmon up to 24 eV.", "For light polarised across c, the ε₂ of the transitions between bands is already over 1 at 0.3 eV, the lowest energy that is looked at, so no onset is given.", "The absorption of a small sphere of it in water has no strong, clear peak between 0.5 and 5 eV, but rises to 119 μm² per μm³ by 5 eV. The sphere's plasmon needs ε₁ near −3.5 and a small ε₂.", "From 7.87 eV to 8 eV, the highest that is looked at, ε₁ is negative for one polarisation and positive for another. But to count as hyperbolic it has to be larger in size than ε₂ in both, and no such range is 0.05 eV wide. Within that stretch it comes nearest at 7.99 eV, where ε is −0.15 + 2.7i across c and 0.09 + 2.6i along c.", "The remaining notes are on the crystal's structure and ground state.", "The magnetic order is undecided, since the lowest states are too close to rank with confidence."]}, "run_times": {"this_property": ["r²SCAN single point with independent-particle optics (10 atoms, 676 k-points, 338-point k-mesh for the optics, 189 bands, k·p interpolation between the k-points, spin-polarised): 1.8 min on 16 vCPUs (AMD EPYC)."]}}